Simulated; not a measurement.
{"formula": "Mn2AuN", "space_group": "P2_1/m", "property": "magnetic moments under pressure", "method": {"name": "r²SCAN, from cells of slightly less and more volume with the shape and atoms relaxed, at 0 K", "program": "dft", "known_error": "In our tests of r²SCAN on three strongly magnetic metals, the net moment's fall with pressure was within 12% of the measured one in two of them, but three times too small in YFe₂, and in 29 crystals whose d ln m/d ln V was 1 or more, another meta-GGA found no magnetic order in half, and typically differed by a factor of two in the rest."}, "notes": ["r²SCAN can give V, Cr or Mn moments that are too large, or that the real metal lacks, and may then make it far too soft. In one test, on ten metals in which a third or more of the atoms were of those elements and had at least 1 μB, three bulk moduli were 24 to 43% below the measured ones, and the rest within 18%.", "The values leave out spin–orbit coupling.", "The remaining notes are on the crystal's structure and ground state.", "r²SCAN can give a metal moments that are too large, or that the real one lacks, and can choose the wrong order.", "r²SCAN's large moments on Mn made several metals' volumes over 5% too large in our tests."], "values": {"log_moment_slope_with_log_volume": 0.53, "hydrostatic_bulk_modulus_GPa": 127}, "structure": {"cell": {"a": 2.983, "b": 4.099, "c": 8.53, "beta": 93.53}, "sites": [["Mn", "2e", 0.2294, 0.25, 0.2403], ["Mn", "2e", 0.2434, 0.25, 0.5794], ["Au", "2e", 0.2437, 0.25, 0.9063], ["N", "2e", 0.7362, 0.25, 0.408]], "relaxed_in": "r²SCAN", "starting_structure": "a calculated one from the Alexandria database"}, "ground_state": {"method": "r²SCAN", "program": "dft", "energy_above_hull_meV_per_atom": 28, "magnetic_order": "antiferromagnetic"}, "notes_on_the_results": {"notes": ["With 2% less and more volume (steps of 0.02 in ln V), and the shape and atoms relaxed, in the same magnetic order, the pressure changes by +2.66 and −2.42 GPa, which is a bulk modulus of 127 GPa. Each 1% of volume changes a by 0.39%, b by 0.29% and c by 0.33%, and the angles too.", "The integral of the spin density's size, which is 2.08 μB per atom, changes by −1.10% when squeezed and by +1.03% when stretched, so d ln m/d ln V is 0.53.", "The remaining notes are on the crystal's structure and ground state.", "The crystal's relaxation began in space group Pmmn with 8 atoms in the primitive cell, and didn't keep that symmetry."]}, "run_times": {"this_property": ["r²SCAN relaxation in a fixed cell, 9 runs (16 atoms, 420 k-points, spin-polarised): from 35 s (1 step) to 96 s (6 steps) on 16 vCPUs (AMD EPYC), summing to 10 min."]}}